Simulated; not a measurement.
{"formula": "BaMgZn2Al2", "space_group": "P-3m1", "property": "optical response and colour of a metal", "method": {"name": "r²SCAN", "program": "dft", "known_error": "In our tests on 21 metals, its reflectance near 633 nm missed the measured one by 4 percentage points in the median, but by 19 to 28 in copper, TiN and AuAl₂, and in an earlier test by 38 in VN."}, "notes": ["The spectrum is that of independent particles, without local fields or spin–orbit coupling. The free electrons' damping isn't calculated, but taken as 0.1 eV. The transitions between bands are smeared by 0.1 eV, and their lifetimes, which would smooth peaks and dips, are left out.", "A reflectance is a flat surface's at normal incidence, and the colour is that of its mirror reflection in daylight. They and ε are means over polarisations. The film is free-standing and has that mean ε, and the sunlight is AM1.5G. The sphere is far smaller than the wavelength, and a value for a range is a mean over photon energy.", "The lowest plasmon is taken as the first energy at which ε₁ rises through zero with an ε₂ under 2, or under 5 if that zero is sharp. The strongest peak of energy loss can lie far higher. Over 8 eV ε₁ often grazes zero, so the plasmon can be many eV wide, and another zero could have counted. Its energy hasn't been tested against measurement."], "structure": {"cell": {"a": 4.465, "c": 7.944}, "sites": [["Ba", "1a", 0, 0, 0], ["Mg", "1b", 0, 0, 0.5], ["Zn", "2d", "1/3", "2/3", 0.3173], ["Al", "2d", "1/3", "2/3", 0.6872]], "relaxed_in": "r²SCAN", "starting_structure": "a calculated one from the Alexandria database"}, "values": {"unscreened_plasma_energy_of_free_electrons_eV": 4.41, "least_unscreened_plasma_energy_over_polarisations_eV": 3.77, "polarisation_of_plasmon_and_onset": "across c", "lowest_plasmon_eV": 10.81, "interband_onset_eV": null, "reflectance_percent": {"450 nm": 66, "550 nm": 66, "633 nm": 61, "650 nm": 60}, "permittivity_at_633_nm": {"ε1": 0.62, "ε2": 35}, "interband_ε2": {"0.5 eV": 44, "0.75 eV": 28, "1 eV": 15, "1.25 eV": 15, "1.5 eV": 26, "2 eV": 35, "3 eV": 11, "5 eV": 3.8}, "colour_CIELAB": {"L*": 84, "a*": -2, "b*": -1, "C*": 2}, "sunlight_absorbed_by_an_opaque_piece_percent": 39, "daylight_through_a_10_nm_film_percent": 14, "width_of_hyperbolic_range_eV": 0.0, "absorption_of_a_small_sphere_in_water_um2_per_um3": {"400 to 700 nm": 11, "700 to 1350 nm": 4.7}, "mean_interband_ε2_from_800_to_2500_nm": 23}, "ground_state": {"method": "r²SCAN", "program": "dft", "energy_above_hull_meV_per_atom": 32, "magnetic_order": "none"}, "notes_on_the_results": {"notes": ["The free electrons' plasma energy is 4.41 eV (4.7 across c and 3.8 along c). The plasmon is given for light polarised across c, where the crystal conducts best. That polarisation's ε₁ first rises through zero at 1.18 eV, but with an ε₂ of 18 that is too damped to count as a plasmon. The lowest zero that is sharp, or has little loss, is the plasmon at 10.81 eV.", "Up to 8 eV, the mean ε₂ of the transitions between bands has a local peak of 35 at 2.0 eV. For light polarised across c, the ε₂ of the transitions between bands is already over 1 at 0.3 eV, the lowest energy that is looked at, so no onset is given. A clear window, in which it stays under 1 just above the plasmon, is looked for only where the plasmon lies under 5 eV.", "At 633 nm, by axis, ε is −2.9 + 40i across c and 7.7 + 25i along c. Depending on the polarisation, it reflects 65% across c and 53% along c, a contrast of 12 points.", "Between 0.5 and 5 eV, a small sphere of it in water absorbs with its most prominent peak at 1.16 eV, where its cross-section for each volume is 5.6 μm² per μm³ and ε is −1.9 + 18i for the polarisation that absorbs most. By 5 eV that cross-section has risen further, to 135. The sphere's plasmon needs ε₁ near −3.5 and a small ε₂.", "From 1.90 eV to 3.45 eV, ε₁ is negative for one polarisation and positive for another, and that is the widest of several such stretches. But to count as hyperbolic it has to be larger in size than ε₂ in both, and no such range is 0.05 eV wide. Within that stretch it comes nearest at 3.08 eV, where ε is −11 + 8.3i across c and 4.3 + 16i along c."]}, "run_times": {"this_property": ["r²SCAN single point with independent-particle optics (6 atoms, 576 k-points, 71 bands, k·p interpolation between the k-points): 34 s on 4 vCPUs (AMD EPYC)."]}}